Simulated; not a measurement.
{"formula": "WNi6Rh", "space_group": "I4/mmm", "property": "optical response and colour of a metal", "method": {"name": "r²SCAN", "program": "dft", "known_error": "In our tests on 21 metals, its reflectance near 633 nm missed the measured one by 4 percentage points in the median, but by 19 to 28 in copper, TiN and AuAl₂, and in an earlier test by 38 in VN."}, "notes": ["The spectrum is that of independent particles, without local fields or spin–orbit coupling. The free electrons' damping isn't calculated, but taken as 0.1 eV. The transitions between bands are smeared by 0.1 eV, and their lifetimes, which would smooth peaks and dips, are left out.", "A reflectance is a flat surface's at normal incidence, and the colour is that of its mirror reflection in daylight. They and ε are means over polarisations. The film is free-standing and has that mean ε, and the sunlight is AM1.5G. The sphere is far smaller than the wavelength, and a value for a range is a mean over photon energy.", "These are the figures of the magnetic order that is given, and can change much with that order. The plasma energy and colour can be far off if the moments are false.", "The lowest plasmon is taken as the first energy at which ε₁ rises through zero with an ε₂ under 2, or under 5 if that zero is sharp.", "The remaining notes are on the crystal's structure and ground state.", "r²SCAN can give a metal moments that are too large, or that the real one lacks, and can choose the wrong order."], "values": {"unscreened_plasma_energy_of_free_electrons_eV": 3.46, "polarisation_of_plasmon_and_onset": "none, as they are those of the mean ε", "lowest_plasmon_eV": null, "interband_onset_eV": null, "reflectance_percent": {"450 nm": 63, "550 nm": 65, "633 nm": 66, "650 nm": 67}, "permittivity_at_633_nm": {"ε1": -8.2, "ε2": 35}, "interband_ε2": {"0.5 eV": 96, "0.75 eV": 70, "1 eV": 64, "1.25 eV": 54, "1.5 eV": 49, "2 eV": 34, "3 eV": 21, "5 eV": 6.8}, "plasmonic_quality_−ε1/ε2_at_633_nm": 0.24, "colour_CIELAB": {"L*": 84, "a*": 1, "b*": 1, "C*": 1}, "sunlight_absorbed_by_an_opaque_piece_percent": 32, "daylight_through_a_10_nm_film_percent": 13, "width_of_hyperbolic_range_eV": 0.0, "absorption_of_a_small_sphere_in_water_um2_per_um3": {"400 to 700 nm": 9.4, "700 to 1350 nm": 2.8}, "mean_interband_ε2_from_800_to_2500_nm": 65}, "structure": {"cell": {"a": 3.649, "c": 13.884}, "sites": [["W", "2a", 0, 0, 0], ["Ni", "4e", 0, 0, 0.2523], ["Ni", "8g", 0, 0.5, 0.1303], ["Rh", "2b", 0, 0, 0.5]], "relaxed_in": "r²SCAN", "starting_structure": "a calculated one from the Alexandria database"}, "ground_state": {"method": "r²SCAN", "program": "dft", "energy_above_hull_meV_per_atom": 79, "magnetic_order": "ferromagnetic"}, "notes_on_the_results": {"notes": ["The free electrons' plasma energy is 3.46 eV (3.5 across c and 3.4 along c). The mean ε₁ first rises through zero at 0.51 eV, but with an ε₂ of 105 that is too damped to count as a plasmon. The mean ε has no plasmon up to 24 eV.", "The mean ε₂ of the transitions between bands is already over 1 at 0.3 eV, the lowest energy that is looked at, so no onset is given.", "At 633 nm, depending on the polarisation, it reflects 67% across c and 64% along c, a contrast of 3 points.", "The absorption of a small sphere of it in water has no strong, clear peak between 0.5 and 5 eV, but rises to 77 μm² per μm³ by 5 eV. The sphere's plasmon needs ε₁ near −3.5 and a small ε₂.", "From 1.01 eV to 1.44 eV, ε₁ is negative for one polarisation and positive for another, and that is the widest of several such stretches. But to count as hyperbolic it has to be larger in size than ε₂ in both, and no such range is 0.05 eV wide. Within that stretch it comes nearest at 1.20 eV, where ε is 6.0 + 55i across c and −9.1 + 59i along c."]}, "run_times": {"this_property": ["r²SCAN single point with independent-particle optics (8 atoms, 1,024 k-points, 512-point k-mesh for the optics, 143 bands, k·p interpolation between the k-points, spin-polarised): 3.6 min on 4 vCPUs (AMD EPYC)."]}}